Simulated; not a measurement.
{"formula": "Cs2Ag2TiS4", "space_group": "P4_2/mcm", "property": "the band gap as a Kohn–Sham gap plus an explicit derivative discontinuity", "method": {"name": "the GLLB-SC potential, starting from the crystal as relaxed in r²SCAN+rVV10", "program": "GPAW 26.7.0", "run_in": "GLLB-SC", "in_general": "Kuisma and colleagues' potential (2010) models exact exchange, and jumps when an electron is added. It runs self-consistently on the ground state's structure, in any antiferromagnetic order, without spin–orbit coupling. Against measured gaps (Tran and Blaha's list, 2017), at measured cells, ours err by 0.35 eV without bias for 29 common s–p semiconductors. They average 0.8 eV too high for 19 wide-gap insulators, and 0.9 too low for four copper(I) compounds. GPAW gives the levels and the discontinuity, and our own scripts find the band edges. Any check in JDFTx uses pseudopotentials from an atomic solver of our own, since it can't read GPAW's files."}, "structure": {"cell": {"a": 6.005, "c": 13.597}, "sites": [["Cs", "4i", 0.2714, 0.2714, 0], ["Ag", "4e", 0, 0.5, 0.25], ["Ti", "2b", 0, 0, 0.25], ["S", "8o", 0.2158, 0.2158, 0.3513]], "relaxed_in": "r²SCAN+rVV10", "starting_structure": "a measured one from the Crystallography Open Database"}, "values": {"band_gap_in_GLLB-SC_in_eV": 2.81, "excess_of_the_least_direct_gap_over_the_band_gap_in_GLLB-SC_in_eV": 0.26}, "notes_on_the_results": {"notes": ["Band gap in GLLB-SC, by GPAW, on the structure that r²SCAN+rVV10 gave: 2.81 eV, indirect, from M to Γ. The least direct gap is 3.07 eV, at M.", "The Kohn–Sham levels lie 2.05 eV apart, and the derivative discontinuity raises the empty ones by 0.76 eV.", "Band gap in r²SCAN+rVV10 itself, by our DFT code in the ground state: 1.75 eV, indirect, from M to Γ."]}, "run_times": {"this_calculation": ["GPAW, GLLB-SC ground state and band-edge search (18 atoms, 18 k-points): 6.7 min on 16 vCPUs (AMD EPYC)."]}}